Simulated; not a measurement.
{"formula": "RbAg2SbS4", "space_group": "I-42m", "property": "band gap", "method": {"name": "HSE06, without phonons or spin–orbit coupling, but for the values that name the coupling", "program": "dft", "known_error": "In our tests on 80 compounds of Cu or Ag, HSE06 missed the measured gap by 0.35 eV on average, and was usually too narrow."}, "notes": ["The change that spin–orbit coupling makes to the gap is from HSE06 made self-consistent with it.", "Coordinates of k are in the reciprocal axes of the conventional cell."], "caution": "The crystal's structure or ground state is in some doubt; see the notes after the results.", "values": {"band_gap_eV": 1.36, "gap_type": "indirect", "valence_top_at": "zone-boundary point k = (0, 0, 1)", "conduction_bottom_at": "Γ", "least_direct_gap_eV": 2.19, "least_direct_gap_at": "zone-boundary point k = (0, 0, 1)", "band_gap_with_spin_orbit_eV": 1.36, "least_direct_gap_with_spin_orbit_eV": 2.19}, "structure": {"cell": {"a": 6.889, "c": 8.542}, "sites": [["Rb", "2a", 0, 0, 0], ["Ag", "4d", 0, 0.5, 0.25], ["Sb", "2b", 0, 0, 0.5], ["S", "8i", 0.1971, 0.1971, 0.3414]], "relaxed_in": "r²SCAN+rVV10", "starting_structure": "a calculated one from the Alexandria database"}, "ground_state": {"method": "r²SCAN+rVV10", "program": "dft", "energy_above_hull_meV_per_atom": 12, "band_gap_eV": 0.67, "band_gap_with_spin_orbit_eV": 0.66, "magnetic_order": "none"}, "notes_on_the_results": {"notes": ["The remaining notes are on the crystal's structure and ground state.", "Another structure of this formula, a measured one (COD 1509707) in space group P3_221, lies 5 meV per atom below the crystal."]}, "run_times": {"this_property": ["HSE06 single point with band energies (8 atoms, 5×5×5 k-mesh, bands at 2 k-points): 42 s on 16 vCPUs (Intel Xeon).", "HSE06 single point (8 atoms, 16 k-points): 7 s on 16 vCPUs (Intel Xeon).", "HSE06+SOC single point (8 atoms, 16 k-points): 24 s on 16 vCPUs (Intel Xeon).", "Together these used 19 vCPU-minutes."]}}